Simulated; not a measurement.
{"property": "XPS core-level shifts at a defect", "host": "silicon", "formula": "Si", "space_group": "Fd-3m", "defect": "Ga on a site of Si next to S on a site of Si", "symbol": "Ga_Si–S_Si(+1)", "charge": 1, "series": ["Core-level shifts of Ga in silicon", "Core-level shifts of S in silicon", "Core-level shifts of the host's atoms around a guest on a site of Si next to S on a site of Si in silicon"], "method": "Every value is calculated by DFT, and not measured, in the plane-wave PAW program VASP 6.6.1. The cell has 216 sites, on a lattice from r²SCAN in our DFT code, with one mean-value k-point, a cutoff of 410 eV, a finer grid for the density than usual and the PAW files Ga_d_GW, S_GW and Si_GW. The start is the lowest state of this charge in an earlier search of many sites, shapes and spins, in r²SCAN and HSE06. Its relaxation is in the meta-GGA r²SCAN, as a closed shell. That state's bonds, charges and core levels are used to choose at most three atoms, within 5.5 Å of the defect. On that structure, r²SCAN, the screened hybrid HSE06 and the GGA PBEsol give each one's binding energy as the difference of two total energies (ΔSCF), without and with a whole core hole. Its electron leaves the cell, the valence electrons relax, and the atoms and the other core electrons are held. The hole has no spin, and there is no spin–orbit coupling. Such an energy holds a constant of the PAW file, so only its shift is given, from a reference in the same supercell. Our own code aligns each cell with the perfect one by its far atoms' core levels, and takes out the potential of a charged defect's images, as Kumagai and Oba's point charges (Phys. Rev. B 89, 195205) in the crystal's calculated static permittivity. The warm-ups start from neutral atoms' density, which in a charged cell draws a harmless warning from VASP's mixer (BRMIX).", "definitions": "A positive shift is to a higher binding energy. It's that between two peaks of one sample, with one Fermi level, in the limit of few defects. A defect that moves the Fermi level also moves all the peaks together, which isn't counted. A charged defect's own potential is counted, with no screening by free carriers or by a nearby defect of the other sign. The initial-state part is from the Kohn–Sham core level in the ground state, and the screening part is the rest, which is negative where the electrons screen the hole better than at the reference. The final state is the one that an SCF with a closed shell reached, and there are no satellites, widths or intensities. Few atoms lie beside a dilute defect, so a shift doesn't show that its peak could be seen. A small v is a vacancy.", "lab_check": "This method missed its lab check, whose mark was a mean miss of 25%. On 36 shifts of a host's atom with one or two known bonds changed, r²SCAN's mean miss was 0.63 eV, or 56% of the measured shifts' mean size (59% in HSE06 and 52% in PBEsol). Of the 34 that were measured at 0.3 eV or more, it gave 33 the right sign and 1 almost no shift, but it gave the smaller shift of Si–H in silicon the wrong sign. All are lines of O, C, Si, Ge or As, so no metal's line was checked, and none was measured at a lone defect in a bulk crystal. They are of the same bond at a surface, at an interface or in a film, where its strain, screening and charge differ. Our shift was too large in 13 of the 14 where our defect was charged (mostly O–H), and too small in 15 of the 22 where it was neutral. On 6 shifts between two forms of a guest, mostly in heavily doped or implanted samples, r²SCAN's mean miss was 2.55 eV (89%), with every sign right. Most of that miss is from two shifts in SiO₂ between forms of opposite charge, which it made about 2.5 times too large.", "known_error": "In our tests in r²SCAN, a cell about twice as large moved 35 shifts at 16 charged defects by a mean 0.02 eV (1.5% of their mean size) and at most 0.08, and 12 shifts at 6 neutral ones by a mean 0.04 eV (6%) and at most 0.15, at a deep defect in silicon. A cutoff of 600 eV with harder PAW files for the light elements moved 20 shifts by a mean 0.01 eV (0.7%). Like atoms' core levels in the perfect cells differ by up to 0.04 eV, and mostly by under 0.01, so a shift of under 0.1 eV means little. Searching 61 defects again, with three times the random moves, found a lower state at 7 of their 183 stable charges (4%).", "notes": ["With one k-point, atoms that should be alike beside a deep defect in silicon can differ in their places and shifts, and the most shifted of them is the one given. ", "In our tests on a few gas molecules, the frozen core of this PAW file for S made S 2p shifts about 6% larger than all-electron ΔSCF's in PySCF.", "In our tests on a few gas molecules, the frozen core of this PAW file for Si made Si 2p shifts about 10% larger than all-electron ΔSCF's in PySCF with bonds to F or Cl, and about 20% with bonds to O."], "lines": [{"line": "Ga 2p", "atom": "Ga1", "which": "the defect's own Ga", "neighbours_in_r²SCAN": "3 Si at 2.37 Å and 1 S at 2.64 Å", "against": "the line of Ga_Si(-1) in the same crystal", "shift_eV": {"r²SCAN": 1.4, "HSE06": 1.43, "PBEsol": 1.26}, "agreement_between_methods": "The three methods agree on the sign. They span 0.17 eV, or 12% of their mean size.", "parts_in_r²SCAN_eV": {"initial_state": 1.21, "screening": 0.19}, "alignment_and_images_included_in_r²SCAN_eV": 0.43, "reference_sites_in_r²SCAN": [{"neighbours": "4 Si at 2.38 Å"}]}, {"line": "S 2p", "atom": "S2", "which": "the defect's own S", "neighbours_in_r²SCAN": "3 Si at 2.36 Å and 1 Ga at 2.64 Å", "against": "the line of S_Si(0) in the same crystal", "note": "With the hole the far atoms feel only part of the charge that they do of a hole in the perfect crystal (75% in PBEsol). So some charge may have fallen towards that hole, or another final state may lie close by, and this shift is less sure. With the hole in the reference the far atoms feel only part of the charge that they do of a hole in the perfect crystal (62% in r²SCAN, 72% in HSE06 and 60% in PBEsol). So some charge may have fallen towards that hole, or another final state may lie close by, and this shift is less sure.", "shift_eV": {"r²SCAN": 0.88, "HSE06": 0.93, "PBEsol": 0.77}, "agreement_between_methods": "The three methods agree on the sign. They span 0.16 eV, or 19% of their mean size.", "parts_in_r²SCAN_eV": {"initial_state": 0.64, "screening": 0.24}, "alignment_and_images_included_in_r²SCAN_eV": 0.19, "reference_sites_in_r²SCAN": [{"neighbours": "4 Si at 2.39 to 2.49 Å"}]}, {"line": "Si 2p", "atom": "Si4", "which": "the Si whose bonds the defect changes most, or one of several such, which is on or near a site of its own, 2.4 Å from the nearest part of the defect", "neighbours_in_r²SCAN": "3 Si at 2.35 to 2.37 Å and 1 S at 2.36 Å", "against": "the line of Si in the perfect crystal", "note": "With the hole the lowest empty level lies only 0.11 eV in PBEsol above the highest filled one, at this k-point, and the far atoms feel only part of the charge that they do of a hole in the perfect crystal (70% in PBEsol). So some charge may have fallen towards that hole, or another final state may lie close by, and this shift is less sure.", "shift_eV": {"r²SCAN": 1.28, "HSE06": 1.37, "PBEsol": 1.15}, "agreement_between_methods": "The three methods agree on the sign. They span 0.22 eV, or 17% of their mean size.", "parts_in_r²SCAN_eV": {"initial_state": 1.31, "screening": -0.03}, "alignment_and_images_included_in_r²SCAN_eV": 0.2, "reference_sites_in_r²SCAN": [{"neighbours": "4 Si at 2.36 Å"}]}], "structure_in_r²SCAN": {"shape": "One Ga lies on a 4-fold site of Si, with 3 Si at 2.37 Å and 1 S at 2.64 Å. One S lies on a 4-fold site of Si, with 3 Si at 2.36 Å and 1 Ga at 2.64 Å. Those two atoms are 2.64 Å apart.", "largest_force_eV_per_Å": 0.01, "triplet_above_the_closed_shell_at_this_structure_and_k_point_eV": 0.91, "nearest_and_most_shifted_atoms": {"columns": "atom, x, y and z (Å from the defect's middle), and initial-state shift (eV; Ga 2p, S 2p and Si 2p) from its own site in the perfect crystal, or for one of the defect's own atoms from its reference", "rows": ["Ga1 -0.764 0.761 0.764 +1.21", "S2 0.764 -0.761 -0.764 +0.64", "Si3 2.097 0.664 -2.097 +1.29", "Si4 2.093 -2.097 0.664 +1.31", "Si5 -0.664 -2.098 -2.093 +1.31", "Si6 -2.051 2.049 -0.757 -0.06", "Si7 0.757 2.049 2.052 -0.06", "Si8 -2.052 -0.761 2.052 -0.05", "Si9 -3.386 0.653 3.387 +0.15", "Si10 -3.387 3.386 0.654 +0.15", "Si11 -0.654 3.386 3.387 +0.15", "Si12 3.436 -0.732 -3.436 +0.38", "Si13 3.435 -3.436 -0.732 +0.38", "Si14 0.732 -3.436 -3.434 +0.38", "Si15 0.663 2.017 -3.410 +0.41", "Si16 3.410 2.017 -0.663 +0.41", "Si17 3.409 -0.665 2.017 +0.40", "Si18 0.661 -3.412 2.019 +0.41", "Si19 -2.019 -3.413 -0.661 +0.41"]}, "references": {"Ga_Si(-1)": "One Ga lies on a 4-fold site of Si, with 4 Si at 2.38 Å.", "S_Si(0)": "One S lies on a 4-fold site of Si, with 4 Si at 2.39 to 2.49 Å."}, "primitive_cell_Å": ["0.0000 2.7221 -2.7221", "-2.7221 -2.7221 0.0000", "0.0000 2.7221 2.7221"], "supercell_matrix": [[-3, -6, -3], [-3, 0, 3], [-3, 0, -3]], "nearest_image_Å": 16.3}, "run_times": ["r²SCAN relaxation in VASP, with core levels and a triplet's single point, 3 runs (216 atoms): 1,546 to 1,908 s each on 16 vCPUs (AMD EPYC).", "r²SCAN relaxation of the perfect cell in VASP, with core levels (216 atoms): 643 s on 16 vCPUs (AMD EPYC).", "r²SCAN single point in VASP, and its Bader charges in critic2 (216 atoms): 1,472 s on 16 vCPUs (AMD EPYC).", "r²SCAN single points without a core hole and with each, in VASP, from a semilocal warm-up, 4 runs (216 atoms): 589 to 2,637 s each on 16 vCPUs (AMD EPYC, Intel Xeon).", "HSE06 single point without a core hole, in VASP, from a semilocal warm-up, 4 runs (216 atoms): 1,165 to 2,072 s each on 16 vCPUs (AMD EPYC, Intel Xeon).", "HSE06 single point with a core hole, in VASP, from a semilocal warm-up, 6 runs (216 atoms): 1,207 to 2,173 s each on 16 vCPUs (AMD EPYC, Intel Xeon).", "PBEsol single points without a core hole and with each, in VASP, from a semilocal warm-up, 4 runs (216 atoms): 281 to 1,275 s each on 16 vCPUs (AMD EPYC, Intel Xeon).", "PBEsol single point without a core hole, in VASP, from a semilocal warm-up (216 atoms): 143 s on 16 vCPUs (Intel Xeon)."]}